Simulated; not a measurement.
{"formula": "Au5In2Ge", "space_group": "P1", "property": "optical response and colour of a metal", "method": {"name": "r²SCAN", "program": "dft", "known_error": "In our tests on 21 metals, its reflectance near 633 nm missed the measured one by 4 percentage points in the median, but by 19 to 28 in copper, TiN and AuAl₂, and in an earlier test by 38 in VN."}, "notes": ["The spectrum is that of independent particles, without local fields or spin–orbit coupling. The free electrons' damping isn't calculated, but taken as 0.1 eV. The transitions between bands are smeared by 0.1 eV, and their lifetimes, which would smooth peaks and dips, are left out.", "A reflectance is a flat surface's at normal incidence, and the colour is that of its mirror reflection in daylight. They and ε are means over polarisations. The film is free-standing and has that mean ε, and the sunlight is AM1.5G. The sphere is far smaller than the wavelength, and a value for a range is a mean over photon energy.", "r²SCAN puts the filled d bands of Au too high, so any transitions from them begin too low, in a true metal by some tenths of an eV.", "The lowest plasmon is taken as the first energy at which ε₁ rises through zero with an ε₂ under 2, or under 5 if that zero is sharp. The strongest peak of energy loss can lie far higher. Over 8 eV ε₁ often grazes zero, so the plasmon can be many eV wide, and another zero could have counted. Its energy hasn't been tested against measurement."], "caution": "The crystal's structure or ground state is in some doubt; see the notes after the results.", "values": {"unscreened_plasma_energy_of_free_electrons_eV": 5.34, "least_unscreened_plasma_energy_over_polarisations_eV": 5.09, "polarisation_of_plasmon_and_onset": "none, as they are those of the mean ε", "lowest_plasmon_eV": 10.96, "interband_onset_eV": null, "reflectance_percent": {"450 nm": 71, "550 nm": 76, "633 nm": 78, "650 nm": 79}, "permittivity_at_633_nm": {"ε1": -23, "ε2": 20}, "interband_ε2": {"0.5 eV": 165, "0.75 eV": 104, "1 eV": 67, "1.25 eV": 52, "1.5 eV": 37, "2 eV": 19, "3 eV": 8.9, "5 eV": 4.6}, "plasmonic_quality_−ε1/ε2_at_633_nm": 1.2, "colour_CIELAB": {"L*": 90, "a*": 0, "b*": 4, "C*": 4}, "sunlight_absorbed_by_an_opaque_piece_percent": 22, "daylight_through_a_10_nm_film_percent": 20, "width_of_hyperbolic_range_eV": 0.0, "absorption_of_a_small_sphere_in_water_um2_per_um3": {"400 to 700 nm": 12, "700 to 1350 nm": 2.2}, "mean_interband_ε2_from_800_to_2500_nm": 78}, "structure": {"cell": {"a": 5.468, "b": 5.483, "c": 5.551, "alpha": 98.94, "beta": 100.92, "gamma": 99.83}, "sites": [["Au", "1a", 0, 0, 0], ["Au", "1a", 0.075, 0.1158, 0.5231], ["Au", "1a", 0.5067, 0.1034, 0.9427], ["Au", "1a", 0.6296, 0.7304, 0.5419], ["Au", "1a", 0.9336, 0.4709, 0.8758], ["In", "1a", 0.0894, 0.5981, 0.3987], ["In", "1a", 0.4765, 0.6109, 1.0153], ["Ge", "1a", 0.5395, 0.1747, 0.434]], "relaxed_in": "r²SCAN", "starting_structure": "a calculated one from the Alexandria database"}, "ground_state": {"method": "r²SCAN", "program": "dft", "energy_above_hull_meV_per_atom": 67, "magnetic_order": "none"}, "notes_on_the_results": {"notes": ["The free electrons' plasma energy is 5.34 eV (5.7 at 32° from a, 5.3 at 49° from c and 5.1 at 41° from c). With the transitions between bands, the lowest plasmon lies at 10.96 eV, where the mean ε₁ rises through zero and ε₂, with the free electrons' part, is 1.6.", "The mean ε₂ of the transitions between bands is already over 1 at 0.3 eV, the lowest energy that is looked at, so no onset is given. A clear window, in which it stays under 1 just above the plasmon, is looked for only where the plasmon lies under 5 eV.", "At 633 nm, depending on the polarisation, the reflectance runs from 74 to 82%, a contrast of 8 points.", "The absorption of a small sphere of it in water has no strong, clear peak between 0.5 and 5 eV, but rises to 114 μm² per μm³ by 5 eV. The sphere's plasmon needs ε₁ near −3.5 and a small ε₂.", "The remaining notes are on the crystal's structure and ground state.", "The crystal's relaxation moved far from the starting structure."]}, "run_times": {"this_property": ["r²SCAN single point with independent-particle optics (8 atoms, 420 k-points, 210-point k-mesh for the optics, 115 bands, k·p interpolation between the k-points): 56 s on 16 vCPUs (AMD EPYC)."]}}